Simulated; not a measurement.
{"formula": "SrCu4Si2", "space_group": "Cmmm", "property": "optical response and colour of a metal", "method": {"name": "r²SCAN", "program": "dft", "known_error": "In our tests on 21 metals, its reflectance near 633 nm missed the measured one by 4 percentage points in the median, but by 19 to 28 in copper, TiN and AuAl₂, and in an earlier test by 38 in VN."}, "notes": ["The spectrum is that of independent particles, without local fields or spin–orbit coupling. The free electrons' damping isn't calculated, but taken as 0.1 eV. The transitions between bands are smeared by 0.1 eV, and their lifetimes, which would smooth peaks and dips, are left out.", "A reflectance is a flat surface's at normal incidence, and the colour is that of its mirror reflection in daylight. They and ε are means over polarisations. The film is free-standing and has that mean ε, and the sunlight is AM1.5G. The sphere is far smaller than the wavelength, and a value for a range is a mean over photon energy.", "r²SCAN puts the filled d bands of Cu too high, so any transitions from them begin too low, in a true metal by some tenths of an eV.", "The lowest plasmon is taken as the first energy at which ε₁ rises through zero with an ε₂ under 2, or under 5 if that zero is sharp. The strongest peak of energy loss can lie far higher. Over 8 eV ε₁ often grazes zero, so the plasmon can be many eV wide, and another zero could have counted. Its energy hasn't been tested against measurement."], "structure": {"cell": {"a": 4.144, "b": 12.68, "c": 4.176}, "sites": [["Sr", "2a", 0, 0, 0], ["Cu", "4i", 0, 0.3086, 0], ["Cu", "4j", 0, 0.1934, 0.5], ["Si", "4j", 0, 0.3981, 0.5]], "relaxed_in": "r²SCAN", "starting_structure": "a calculated one from the Alexandria database"}, "values": {"unscreened_plasma_energy_of_free_electrons_eV": 6.29, "least_unscreened_plasma_energy_over_polarisations_eV": 5.92, "polarisation_of_plasmon_and_onset": "along b", "lowest_plasmon_eV": 14.44, "interband_onset_eV": null, "reflectance_percent": {"450 nm": 45, "550 nm": 49, "633 nm": 56, "650 nm": 56}, "permittivity_at_633_nm": {"ε1": -4.5, "ε2": 10}, "interband_ε2": {"0.5 eV": 27, "0.75 eV": 14, "1 eV": 18, "1.25 eV": 12, "1.5 eV": 12, "2 eV": 9.7, "3 eV": 9.4, "5 eV": 6.9}, "plasmonic_quality_−ε1/ε2_at_633_nm": 0.43, "colour_CIELAB": {"L*": 76, "a*": 3, "b*": 6, "C*": 7}, "sunlight_absorbed_by_an_opaque_piece_percent": 38, "daylight_through_a_10_nm_film_percent": 41, "width_of_hyperbolic_range_eV": 0.0, "absorption_of_a_small_sphere_in_water_um2_per_um3": {"400 to 700 nm": 23, "700 to 1350 nm": 8.1}, "mean_interband_ε2_from_800_to_2500_nm": 15}, "ground_state": {"method": "r²SCAN", "program": "dft", "energy_above_hull_meV_per_atom": 53, "magnetic_order": "none"}, "notes_on_the_results": {"notes": ["The free electrons' plasma energy is 6.29 eV (6.1 along a, 6.8 along b and 5.9 along c). The plasmon is given for light polarised along b, where the crystal conducts best. With the transitions between bands, the lowest plasmon lies at 14.44 eV, where that polarisation's ε₁ rises through zero and ε₂, with the free electrons' part, is 0.70.", "For light polarised along b, the ε₂ of the transitions between bands is already over 1 at 0.3 eV, the lowest energy that is looked at, so no onset is given. A clear window, in which it stays under 1 just above the plasmon, is looked for only where the plasmon lies under 5 eV.", "At 633 nm, by axis, ε is −4.0 + 11i along a, −13 + 9.4i along b and 3.6 + 11i along c. Depending on the polarisation, it reflects 53% along a, 75% along b and 39% along c, a contrast of 35 points by the unrounded values.", "The absorption of a small sphere of it in water has no strong, clear peak between 0.5 and 5 eV, but rises to 72 μm² per μm³ by 5 eV. The sphere's plasmon needs ε₁ near −3.5 and a small ε₂.", "From 1.62 eV to 3.48 eV, ε₁ is negative for one polarisation and positive for another, and that is the widest of several such stretches. But to count as hyperbolic it has to be larger in size than ε₂ in both, and no such range is 0.05 eV wide. Within that stretch it comes nearest at 2.32 eV, where ε is −0.50 + 8.4i along a, −6.4 + 7.4i along b and 5.1 + 13i along c."]}, "run_times": {"this_property": ["r²SCAN single point with independent-particle optics (7 atoms, 576 k-points, 88 bands, k·p interpolation between the k-points): 99 s on 4 vCPUs (AMD EPYC)."]}}